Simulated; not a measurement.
{"formula": "Sr6Bi3P", "space_group": "P2_1/c", "property": "relaxed structure and formation energy", "method": {"name": "r²SCAN+rVV10", "program": "our DFT code"}, "notes": ["A learned potential took the relaxation's first steps, and DFT finished it. No distortion of lower symmetry was looked for, except any that an order of spins or orbitals brings, so the crystal may be unstable against one.", "The values with spin–orbit coupling rest on a further run, with no atom moved. All the others leave it out. In our tests on six compounds, our DFT code and VASP differed by 0.01 eV per atom on average in the coupling's effect on the formation energy.", "The hull is built from a list of measured and predicted phases of these elements, in the same method. Most of those were relaxed by a learned potential and then loosely by DFT, which in a few left the potential's cell as it was.", "Without spin–orbit coupling, which lowers free atoms of Tl, Pb, Bi and Po, the cohesive energy is too high.", "A label such as Sr1 counts that element's sites, in the structure's order.", "Our list of phases has no other structure of this formula, so none was compared.", "Its two gaps alone don't show whether spin–orbit coupling has inverted the bands.", "Without spin–orbit coupling, the gap in r²SCAN+rVV10 of a compound of Pb, Bi or Po can be far wider than the real one, as it is in PbTe and Bi₂Te₃.", "With spin–orbit coupling a gap in r²SCAN+rVV10 is usually too narrow, unless the bands are inverted, so it needn't be nearer the real one than the gap without."], "structure": {"cell": {"a": 8.052, "b": 8.641, "c": 13.958, "beta": 124.85}, "sites": [["Sr", "4e", 0.1342, 0.1791, 0.4374], ["Sr", "4e", 0.2561, 0.7014, 0.4299], ["Sr", "4e", 0.3984, 0.0655, 0.2611], ["Bi", "2a", 0, 0, 0], ["Bi", "4e", 0.2228, 0.078, 0.7478], ["P", "2d", 0.5, 0, 0.5]], "relaxed_in": "r²SCAN+rVV10", "before_relaxation": {"source": "a calculated one from the Alexandria database", "space_group": "P2_1/c", "cell": {"a": 8.112, "b": 8.715, "c": 14.085, "beta": 124.6}, "sites": [["Sr", "4e", 0.1357, 0.1778, 0.4385], ["Sr", "4e", 0.2561, 0.7025, 0.4291], ["Sr", "4e", 0.3976, 0.0637, 0.2618], ["Bi", "2a", 0, 0, 0], ["Bi", "4e", 0.2206, 0.079, 0.7468], ["P", "2d", 0.5, 0, 0.5]]}}, "values": {"formation_energy_eV_per_atom": -1.114, "energy_above_hull_meV_per_atom": 54, "cohesive_energy_eV_per_atom": 3.4, "band_gap_eV": 0.76, "gap_is_direct": true, "least_direct_gap_eV": 0.76, "density_g_per_cm3": 4.93, "volume_Å3_per_atom": 39.85, "magnetic_order": "none", "formation_energy_with_spin_orbit_eV_per_atom": -1.103, "band_gap_with_spin_orbit_eV": 0.52, "least_direct_gap_with_spin_orbit_eV": 0.52, "dimensions_of_bonding": 3, "is_polar": false, "nearest_neighbours_Å": {"Sr–P": 2.98, "Sr–Bi": 3.24}, "neighbours": {"Sr1": "1 P at 2.98 Å and 4 Bi at 3.27 to 4.06 Å", "Sr2": "1 P at 3.05 Å, 4 Bi (3 at 3.25 to 3.70 and 1 at 4.17 Å) and 1 Sr at 4.08 Å", "Sr3": "1 P at 3.00 Å and 3 Bi (1 at 3.24, 1 at 3.35 and 1 at 3.36 Å) [SrPBi₃, with angles of 89 to 134°]", "Bi1": "6 Sr (2 at 3.24, 2 at 3.25 and 2 at 3.27 Å) [octahedron, angles 83 to 97°]", "Bi2": "8 Sr at 3.35 to 4.17 Å", "P": "6 Sr (2 at 2.98, 2 at 3.00 and 2 at 3.05 Å) [PSr₆ octahedron, angles 85 to 95°]"}, "lowest_mixture_of_other_formulas": [{"formula": "Sr3Bi2", "space_group": "R-3", "share_of_atoms": 0.5, "formation_energy_eV_per_atom": -1.116, "structure_is_by_analogy": true}, {"formula": "Sr3BiP", "space_group": "Pnma", "share_of_atoms": 0.5, "formation_energy_eV_per_atom": -1.222, "structure_is_by_analogy": true}], "energy_above_that_mixture_meV_per_atom": 54}, "notes_on_the_results": {"notes": ["The formation energy is relative to fcc Sr (ferromagnetic in r²SCAN+rVV10, unlike the real metal; the moments lower that metal by about 8 meV per Sr atom), rhombohedral Bi and black P (measured enthalpies usually start from red P or else from white P, which lies higher).", "The relaxed crystal is itself among the listed phases, one from Alexandria.", "No moments survive from a start with parallel spins.", "The band gap is direct, at Γ."], "on_the_method": {"known_error": "On compounds with a large volume per atom in our tests, it missed measured formation enthalpies by 0.06 eV per atom and volumes by 1.7% on average. Its competing phases and elements may have used any of our builds. Put on one zero, their energies agreed within 0.13 meV per atom in nine of ten, but about one magnetic run in fifty ended in another state."}}, "run_times": {"relaxation_and_ground_state": ["The learned potential PET-MAD, first guess at the structure, which DFT may not use (20 atoms): 16 s on 4 vCPUs (AMD EPYC).", "Our DFT code, r²SCAN+rVV10 single point (20 atoms, 12 k-points, spin-polarised): 12 s on 16 vCPUs (AMD EPYC).", "Our DFT code, r²SCAN+rVV10 single point (20 atoms, 18 k-points): 25 s on 4 vCPUs (AMD EPYC).", "Our DFT code, r²SCAN+rVV10 relaxation, 2 runs (20 atoms): 18 s (24 k-points, 5 steps) and 18 s (60 k-points, 2 steps) on 16 vCPUs (AMD EPYC).", "Our DFT code, r²SCAN+rVV10 single point with band energies, 2 runs (20 atoms, 36 k-points): 25 s (bands at 20 k-points) and 32 s (bands at 84 k-points) on 16 vCPUs (AMD EPYC).", "Our DFT code, r²SCAN+rVV10+SOC single point with band energies, 2 runs (20 atoms, 18 k-points): 30 s (bands at 13 k-points) and 32 s (with a search for the band edges over many further k-points) on 16 vCPUs (AMD EPYC).", "Together these used 47 vCPU-minutes."]}}